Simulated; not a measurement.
{"formula": "MgAuZn3", "space_group": "P2_1/m", "property": "plasma frequency and Fermi velocity", "method": {"name": "r²SCAN", "program": "The DFT code and BoltzTraP2 26.3.1", "known_error": "In our tests on 28 metals, its plasma frequencies missed the measured ones by 13% in the median and were mostly too high, most of all in the magnets Fe and FeSn, at 1.7 and 2.6 times the measured."}, "notes": ["BoltzTraP2 interpolated the bands from 7068 irreducible k-points. The sums over the Fermi surface are at 300 K, without spin–orbit coupling. The plasma frequency is Drude's, unscreened. All electrons are taken to have one mean free path λ, which isn't calculated. Correlations that make electrons heavier are left out."], "structure": {"cell": {"a": 4.936, "b": 5.177, "c": 6.919, "beta": 110.32}, "sites": [["Mg", "2e", 0.0741, 0.25, 0.3522], ["Au", "2e", 0.6801, 0.25, 0.537], ["Zn", "2e", 0.068, 0.25, 0.9032], ["Zn", "4f", 0.4816, 0.502, 0.1804]], "relaxed_in": "r²SCAN", "starting_structure": "a calculated one from the Alexandria database"}, "values": {"plasma_frequency_eV": 6.0, "rms_fermi_velocity_1e5_m_per_s": 8.39, "resistivity_times_mean_free_path_1e-16_ohm_m2": 12.3, "lowest_plasma_frequency_eV": 5.58, "highest_plasma_frequency_eV": 6.33, "resistivity_times_mean_free_path_along_best_axis_1e-16_ohm_m2": 11.3, "resistivity_times_mean_free_path_along_worst_axis_1e-16_ohm_m2": 13.8}, "ground_state": {"method": "r²SCAN", "program": "dft", "energy_above_hull_meV_per_atom": 45, "magnetic_order": "none"}, "notes_on_the_results": {"notes": ["The plasma frequency is 6.33 eV at 5° from the normal to the ab plane, 6.08 along b and 5.58 at 5° from a, with a root mean square of 6.00. On their own k-mesh, these sums have 0.32 states per eV and atom at the Fermi level.", "The resistivity times λ is 11.3 × 10⁻¹⁶ Ω m² normal to the ab plane, 12.0 along b and 13.8 along a, with a harmonic mean of 12.3."]}, "run_times": {"this_property": ["r²SCAN single point with band energies, 13 runs (10 atoms, 270 k-points): from 10 s (bands at 140 k-points) to 39 s (bands at 1,269 k-points) on 16 vCPUs (AMD EPYC), summing to 5.1 min.", "BoltzTraP2, band interpolation and Boltzmann transport, 4 runs (10 atoms, 6 bands): from 9 s (140 irreducible k-points) to 33 s (2,537 irreducible k-points) on 4 vCPUs (AMD EPYC), summing to 64 s.", "BoltzTraP2, band interpolation and Boltzmann transport (10 atoms, 6 bands, 7,068 irreducible k-points): 2.4 min on 32 vCPUs (AMD EPYC).", "Together these used 2.7 vCPU-hours."]}}